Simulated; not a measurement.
{"formula": "C4H8CuF2N2O2", "space_group": "P2_1/c", "property": "phonon spectrum", "method": {"name": "harmonic phonons by finite displacements in r²SCAN+rVV10", "program": "The DFT code for the forces and phonopy 4.13 for the interpolation, with our own scripts for the force constants and sums", "known_error": "In our tests of r²SCAN on magnetic insulators, mostly with a U, the highest optical frequency at Γ, without any longitudinal shift, was typically 1% from the measured one and at worst 35% (17 crystals), and the entropy, which lacks the spins' part, up to 22% too low (4)."}, "notes": ["The force constants are from frozen waves at 8 distinct wavevectors, on a superlattice that is at least 13 Å across.", "The LO–TO splitting is from Born charges and ε∞ found by perturbation theory with PBEsol+U, on the crystal as relaxed in PBEsol+U, with a U of 7 eV on Cu, so the longitudinal modes and the highest frequency are less sure than the rest.", "The optical frequencies at Γ are without the shift of the longitudinal modes.", "The sums over the modes are given whether or not the crystal survives to each temperature, and leave out anharmonicity, thermal expansion and the spins' part.", "An instability between the calculated wavevectors could be missed, as could a weak one to a uniform strain.", "The Debye temperature is that of a Debye spectrum with the same mean frequency, and can lie far from the usual one, which rests on the sound waves.", "The dispersion's lines are in the reciprocal axes of the conventional cell, and run from Γ up to the wave that doubles the primitive cell. A point with * is interpolated, which is least sure for the lowest branches, and can make a real mode imaginary. At ζ = 0 the longitudinal modes have their shift for that direction. Only the lowest and the highest modes are listed, and … stands for the rest.", "Wavevectors q are in the reciprocal axes of the conventional cell.", "The remaining notes are on the crystal's structure and ground state.", "r²SCAN binds monovalent Cu in oxides too weakly against divalent Cu and the metal, by about 0.1 eV for each Cu atom in our test against measurement. So it makes Cu₂O unstable against CuO and Cu, though the real one is stable.", "Without a U, the gap in r²SCAN+rVV10 of a compound with moments on an open d shell can be several times too narrow.", "r²SCAN+rVV10 can choose the wrong magnetic order, or give one to a crystal that really has none."], "caution": "The crystal's structure or ground state is in some doubt; see the notes after the results.", "structure": {"cell": {"a": 7.511, "b": 7.39, "c": 6.753, "beta": 114.87}, "sites": [["N", "4e", 0.3212, 0.0335, 1.0089], ["H", "4e", 0.0483, 0.1152, 0.3652], ["H", "4e", 0.1051, 0.5908, 0.89], ["H", "4e", 0.2496, 0.1807, 0.7247], ["H", "4e", 0.4274, 0.6195, 0.7913], ["Cu", "2a", 0, 0, 0], ["C", "4e", 0.3614, 0.0993, 0.8481], ["C", "4e", 0.4601, 0.5659, 0.6607], ["O", "4e", 0.1173, 0.0219, 0.3172], ["F", "4e", 0.0594, 0.7426, 0.034]], "relaxed_in": "r²SCAN+rVV10", "starting_structure": "a measured one from the Crystallography Open Database"}, "values": {"has_imaginary_modes": false, "highest_frequency_cm-1": 3357, "optical_frequencies_at_gamma_cm-1": [67, 68, 83, 91, 91, 94, 105, 108, 118, 120, 127, 127, 133, 134, 148, 149, 152, 156, 165, 194, 195, 196, 198, 207, 215, 240, 265, 270, 287, 300, 300, 325, 353, 354, 403, 415, 416, 418, 437, 439, 474, 499, 506, 630, 631, 681, 682, 715, 720, 724, 741, 780, 781, 805, 812, 911, 911, 929, 936, 947, 949, 949, 957, 960, 969, 1005, 1010, 1013, 1016, 1042, 1044, 1048, 1048, 1102, 1102, 1158, 1160, 1249, 1253, 1256, 1256, 1374, 1375, 1442, 1444, 1512, 1513, 1562, 1562, 1619, 1620, 1642, 1664, 1717, 1721, 3117, 3130, 3150, 3156, 3165, 3165, 3166, 3166, 3192, 3192, 3193, 3193, 3253, 3272, 3288, 3320], "highest_longitudinal_frequency_at_gamma_cm-1": 3357, "frequencies_at_zone_boundary_cm-1": {"q = (1/2, 0, 0)": [34, 45, 65, 69, 71, 74, 84, 88, 94, 95, 96, 113, 115, 115, 121, 130, 131, 150, 151, 155, 163, 167, 194, 197, 197, 200, 213, 215, 236, 264, 271, 291, 300, 303, 328, 353, 354, 384, 418, 418, 421, 438, 450, 481, 503, 506, 630, 630, 681, 687, 708, 714, 732, 742, 779, 781, 806, 813, 910, 912, 928, 939, 940, 943, 957, 962, 970, 981, 1008, 1012, 1017, 1018, 1043, 1044, 1047, 1051, 1102, 1102, 1159, 1162, 1249, 1252, 1255, 1256, 1374, 1375, 1442, 1444, 1512, 1512, 1562, 1562, 1619, 1620, 1644, 1665, 1716, 1721, 3117, 3129, 3152, 3162, 3165, 3165, 3166, 3166, 3191, 3191, 3194, 3196, 3253, 3272, 3288, 3314], "q = (0, 1/2, 0)": [38, 38, 58, 58, 77, 77, 81, 81, 107, 107, 111, 111, 123, 123, 132, 132, 136, 136, 155, 155, 160, 160, 179, 179, 209, 209, 215, 215, 246, 246, 275, 275, 295, 295, 344, 344, 355, 355, 435, 435, 442, 442, 473, 473, 502, 502, 630, 630, 683, 683, 716, 716, 738, 738, 780, 780, 810, 810, 911, 911, 933, 933, 948, 948, 953, 953, 965, 965, 1007, 1007, 1015, 1015, 1043, 1043, 1048, 1048, 1103, 1103, 1159, 1159, 1250, 1250, 1256, 1256, 1374, 1374, 1444, 1444, 1512, 1512, 1562, 1562, 1619, 1619, 1653, 1653, 1719, 1719, 3123, 3123, 3158, 3158, 3165, 3165, 3166, 3166, 3192, 3192, 3193, 3193, 3267, 3267, 3332, 3332], "q = (1/2, 0, 1/2)": [52, 52, 69, 69, 78, 78, 79, 79, 96, 96, 107, 107, 118, 118, 132, 132, 136, 136, 157, 157, 169, 169, 170, 170, 191, 191, 229, 229, 257, 257, 294, 294, 309, 309, 343, 343, 357, 357, 418, 418, 436, 436, 450, 450, 510, 510, 630, 630, 685, 685, 714, 714, 734, 734, 779, 779, 815, 815, 914, 914, 926, 926, 942, 942, 957, 957, 965, 965, 1006, 1006, 1016, 1016, 1044, 1044, 1049, 1049, 1102, 1102, 1160, 1160, 1251, 1251, 1256, 1256, 1375, 1375, 1444, 1444, 1512, 1512, 1562, 1562, 1619, 1619, 1659, 1659, 1719, 1719, 3121, 3121, 3165, 3165, 3166, 3166, 3174, 3174, 3193, 3193, 3194, 3194, 3270, 3270, 3294, 3294], "q = (0, 1/2, 1/2)": [52, 52, 63, 63, 64, 64, 88, 88, 99, 99, 102, 102, 131, 131, 136, 136, 140, 140, 141, 141, 164, 164, 170, 170, 200, 200, 214, 214, 266, 266, 281, 281, 301, 301, 354, 354, 357, 357, 420, 420, 440, 440, 447, 447, 512, 512, 630, 630, 688, 688, 711, 711, 734, 734, 778, 778, 815, 815, 915, 915, 932, 932, 938, 938, 960, 960, 968, 968, 1013, 1013, 1015, 1015, 1044, 1044, 1048, 1048, 1102, 1102, 1160, 1160, 1254, 1254, 1256, 1256, 1375, 1375, 1442, 1442, 1512, 1512, 1562, 1562, 1620, 1620, 1656, 1656, 1718, 1718, 3122, 3122, 3165, 3165, 3166, 3166, 3168, 3168, 3191, 3191, 3196, 3196, 3267, 3267, 3313, 3313], "q = (1/2, 1/2, 0)": [54, 54, 69, 69, 78, 78, 86, 86, 95, 95, 104, 104, 113, 113, 119, 119, 142, 142, 156, 156, 158, 158, 179, 179, 210, 210, 218, 218, 246, 246, 276, 276, 295, 295, 340, 340, 355, 355, 420, 420, 455, 455, 468, 468, 503, 503, 630, 630, 687, 687, 714, 714, 735, 735, 779, 779, 811, 811, 911, 911, 934, 934, 944, 944, 956, 956, 973, 973, 1010, 1010, 1018, 1018, 1044, 1044, 1049, 1049, 1102, 1102, 1160, 1160, 1249, 1249, 1256, 1256, 1375, 1375, 1444, 1444, 1512, 1512, 1562, 1562, 1619, 1619, 1653, 1653, 1718, 1718, 3123, 3123, 3158, 3158, 3165, 3165, 3166, 3166, 3191, 3191, 3194, 3194, 3267, 3267, 3308, 3308], "q = (1/2, 1/2, 1/2)": [56, 56, 66, 66, 71, 71, 72, 72, 100, 100, 104, 104, 123, 123, 131, 131, 140, 140, 153, 153, 156, 156, 177, 177, 200, 200, 218, 218, 264, 264, 281, 281, 303, 303, 346, 346, 357, 357, 422, 422, 435, 435, 455, 455, 512, 512, 630, 630, 690, 690, 716, 716, 731, 731, 779, 779, 815, 815, 913, 913, 934, 934, 936, 936, 959, 959, 964, 964, 1006, 1006, 1016, 1016, 1044, 1044, 1048, 1048, 1101, 1101, 1160, 1160, 1252, 1252, 1256, 1256, 1375, 1375, 1442, 1442, 1512, 1512, 1563, 1563, 1620, 1620, 1655, 1655, 1719, 1719, 3122, 3122, 3165, 3165, 3166, 3166, 3168, 3168, 3193, 3193, 3193, 3193, 3268, 3268, 3304, 3304], "q = (0, 0, 1/2)": [56, 56, 61, 61, 82, 82, 84, 84, 98, 98, 103, 103, 112, 112, 133, 133, 139, 139, 151, 151, 167, 167, 174, 174, 192, 192, 228, 228, 258, 258, 294, 294, 308, 308, 342, 342, 362, 362, 415, 415, 440, 440, 444, 444, 508, 508, 630, 630, 684, 684, 712, 712, 735, 735, 778, 778, 815, 815, 914, 914, 930, 930, 938, 938, 961, 961, 968, 968, 1013, 1013, 1016, 1016, 1044, 1044, 1048, 1048, 1102, 1102, 1160, 1160, 1252, 1252, 1256, 1256, 1375, 1375, 1444, 1444, 1512, 1512, 1562, 1562, 1620, 1620, 1657, 1657, 1718, 1718, 3121, 3121, 3165, 3165, 3166, 3166, 3173, 3173, 3191, 3191, 3196, 3196, 3271, 3271, 3296, 3296]}, "dispersion_cm-1": {"(ζ, 0, 0)": {"ζ = 0": [0, 0, 0, 67, 68, 83, 91, 91, 94, 108, 114, 118, 120, 127, 127, 134, 140, "…", 3197, 3253, 3272, 3288, 3320], "ζ = 1/4*": [21, 27, 40, 67, 72, 80, 86, 87, 96, 101, 112, 114, 118, 119, 127, "…", 3196, 3253, 3272, 3288, 3317], "ζ = 1/2": [34, 45, 65, 69, 71, 74, 84, 88, 94, 95, 96, 113, 115, 115, 121, 130, "…", 3196, 3253, 3272, 3288, 3314]}, "(0, ζ, 0)": {"ζ = 0": [0, 0, 0, 67, 68, 83, 91, 91, 94, 105, 108, 118, 120, 127, 129, 133, 134, "…", 3193, 3253, 3288, 3320, 3357], "ζ = 1/4*": [20, 30, 43, 55, 74, 84, 84, 87, 98, 106, 114, 117, 121, 121, 129, "…", 3193, 3256, 3281, 3322, 3349], "ζ = 1/2": [38, 38, 58, 58, 77, 77, 81, 81, 107, 107, 111, 111, 123, 123, 132, 132, 136, 136, 155, 155, 160, 160, 179, 179, 209, 209, 215, 215, 246, 246, "…", 3166, 3166, 3192, 3192, 3193, 3193, 3267, 3267, 3332, 3332]}, "(0, 0, ζ)": {"ζ = 0": [0, 0, 0, 67, 68, 83, 91, 91, 94, 108, 108, 118, 120, 127, 127, 134, 136, "…", 3210, 3253, 3272, 3298, 3320], "ζ = 1/4*": [31, 32, 50, 65, 66, 82, 88, 91, 92, 99, 112, 113, 121, 124, 130, "…", 3199, 3261, 3272, 3295, 3311], "ζ = 1/2": [56, 56, 61, 61, 82, 82, 84, 84, 98, 98, 103, 103, 112, 112, 133, 133, 139, 139, 151, 151, 167, 167, 174, 174, 192, 192, 228, 228, 258, 258, "…", 3173, 3173, 3191, 3191, 3196, 3196, 3271, 3271, 3296, 3296]}}, "density_of_states": {"bin_width_cm-1": 200, "percent_of_modes": [22, 12, 7, 9, 11, 11, 5, 5, 5, 0, 0, 0, 0, 0, 0, 10, 4]}, "mean_frequency_cm-1": 1045, "mean_frequency_by_element_cm-1": {"N": 689, "H": 1690, "Cu": 194, "C": 845, "O": 452, "F": 240}, "debye_temperature_of_the_mean_frequency_K": 2005, "widest_gap_cm-1": 1396, "branch_groups": [{"branches": 38, "range_cm-1": [0, 403], "kinetic_energy_percent": {"F": 26, "C": 21, "O": 21, "Cu": 13, "N": 11}}, {"branches": 6, "range_cm-1": [412, 481], "kinetic_energy_percent": {"F": 29, "O": 27, "N": 22}}, {"branches": 2, "range_cm-1": [499, 512], "kinetic_energy_percent": {"O": 60, "Cu": 23, "F": 11}}, {"branches": 2, "range_cm-1": [629, 631], "kinetic_energy_percent": {"N": 63, "C": 32}}, {"branches": 2, "range_cm-1": [681, 690], "kinetic_energy_percent": {"H": 94}}, {"branches": 4, "range_cm-1": [708, 751], "kinetic_energy_percent": {"H": 53, "C": 41}}, {"branches": 2, "range_cm-1": [778, 781], "kinetic_energy_percent": {"C": 46, "N": 35, "H": 19}}, {"branches": 2, "range_cm-1": [805, 816], "kinetic_energy_percent": {"H": 88, "C": 11}}, {"branches": 2, "range_cm-1": [910, 915], "kinetic_energy_percent": {"H": 93}}, {"branches": 8, "range_cm-1": [925, 983], "kinetic_energy_percent": {"H": 88}}, {"branches": 4, "range_cm-1": [1005, 1018], "kinetic_energy_percent": {"H": 74, "C": 26}}, {"branches": 4, "range_cm-1": [1042, 1051], "kinetic_energy_percent": {"C": 48, "N": 40, "H": 12}}, {"branches": 2, "range_cm-1": [1101, 1103], "kinetic_energy_percent": {"H": 52, "C": 37, "N": 10}}, {"branches": 2, "range_cm-1": [1158, 1162], "kinetic_energy_percent": {"C": 54, "H": 43}}, {"branches": 4, "range_cm-1": [1249, 1257], "kinetic_energy_percent": {"H": 40, "C": 39, "N": 21}}, {"branches": 2, "range_cm-1": [1374, 1375], "kinetic_energy_percent": {"H": 82, "N": 15}}, {"branches": 2, "range_cm-1": [1442, 1446], "kinetic_energy_percent": {"H": 50, "C": 36, "N": 13}}, {"branches": 2, "range_cm-1": [1512, 1513], "kinetic_energy_percent": {"H": 49, "C": 42}}, {"branches": 2, "range_cm-1": [1562, 1563], "kinetic_energy_percent": {"C": 52, "N": 43}}, {"branches": 2, "range_cm-1": [1619, 1620], "kinetic_energy_percent": {"C": 75, "H": 16}}, {"branches": 2, "range_cm-1": [1642, 1666], "kinetic_energy_percent": {"H": 93}}, {"branches": 2, "range_cm-1": [1716, 1721], "kinetic_energy_percent": {"H": 94}}, {"branches": 2, "range_cm-1": [3117, 3130], "kinetic_energy_percent": {"H": 92}}, {"branches": 10, "range_cm-1": [3150, 3229], "kinetic_energy_percent": {"H": 92}}, {"branches": 4, "range_cm-1": [3253, 3357], "kinetic_energy_percent": {"H": 94}}], "zero_point_energy_meV_per_atom": 194.3, "vibrational_free_energy_meV_per_atom": {"50 K": 194, "100 K": 193, "200 K": 186, "298 K": 175, "600 K": 119, "1000 K": 7}, "vibrational_entropy_J_per_K_mol_atoms": {"50 K": 1.4, "100 K": 4.1, "200 K": 8.8, "298 K": 12.7, "600 K": 22.3, "1000 K": 31.6}, "isochoric_heat_capacity_J_per_K_mol_atoms": {"50 K": 2.6, "100 K": 5.3, "200 K": 8.5, "298 K": 11.0, "600 K": 16.4, "1000 K": 19.9}, "isochoric_specific_heat_at_298_K_J_per_g_K": 0.964, "mean_on_site_force_constant_N_per_m": {"N": 611, "H": 236, "Cu": 225, "C": 815, "O": 556, "F": 86}, "rms_displacement_along_one_axis_at_298_K_Å": {"N": 0.164, "H": 0.214, "Cu": 0.128, "C": 0.168, "O": 0.144, "F": 0.155}, "rms_displacement_along_one_axis_at_0_K_Å": {"N": 0.073, "H": 0.138, "Cu": 0.049, "C": 0.074, "O": 0.069, "F": 0.073}, "rms_displacement_by_axis_at_298_K_Å": {"N": {"a": 0.13, "b": 0.193, "c": 0.155}, "H": {"a": 0.196, "b": 0.24, "c": 0.191}, "Cu": {"a": 0.138, "b": 0.119, "c": 0.119}, "C": {"a": 0.141, "b": 0.196, "c": 0.155}, "O": {"a": 0.154, "b": 0.142, "c": 0.125}, "F": {"a": 0.17, "b": 0.132, "c": 0.148}}}, "ground_state": {"method": "r²SCAN+rVV10", "program": "dft", "energy_above_hull_meV_per_atom": 206, "magnetic_order": "antiferromagnetic"}, "notes_on_the_results": {"notes": ["The zone's boundary is listed only where a wave doubles the cell. The softest mode there has 41% of its kinetic energy on Cu, 23% on F and 20% on O, and moves the atoms mostly along b.", "The forces are those of its calculated antiferromagnetic order at 0 K.", "The remaining notes are on the crystal's structure and ground state.", "Its volume ends 8% smaller than in the measured structure from which it began. The calculation leaves out thermal and zero-point expansion.", "Started from a learned potential's guess instead, DFT relaxes the crystal into another form, with space group P2_1/c and 8.69 Å³ per atom, which is 6 meV per atom lower, and which the energy above the hull doesn't count."]}, "run_times": {"this_property": ["r²SCAN+rVV10 single point, 267 runs (spin-polarised): from 40 s (38 atoms, 96 k-points) to 3.5 min (76 atoms, 48 k-points) on 16 vCPUs, summing to 8.1 h.", "PBEsol+U single point, 2 runs (38 atoms, 36 k-points, spin-polarised): 12 to 18 s each on 16 vCPUs (Intel Xeon).", "PBEsol+U search for the lowest filling of the orbitals (38 atoms, 8 k-points, spin-polarised, light settings): 17 s on 4 vCPUs (Intel Xeon).", "PBEsol+U relaxation, 3 runs (38 atoms, spin-polarised): from 29 s (36 k-points, 2 steps) to 54 s (36 k-points, 16 steps) on 16 vCPUs (Intel Xeon), summing to 2.2 min.", "PBEsol+U single point with band energies, 2 runs (38 atoms, 120 k-points, spin-polarised): 35 s (bands at 58 k-points) and 60 s (bands at 105 k-points) on 16 vCPUs (Intel Xeon).", "PBEsol+U DFPT permittivity and Born charges with their ground state (38 atoms, 48 k-points, further k-points of its own for the field's response, spin-polarised): 87 s on 16 vCPUs (Intel Xeon).", "phonopy, phonon spectrum and thermal properties from given force constants (38 atoms): 42 s on 4 vCPUs (Intel Xeon).", "phonopy, phonon density of states from given force constants (38 atoms): 14 s on 4 vCPUs (Intel Xeon).", "phonopy, phonon dispersion from given force constants (38 atoms): 3 s on 4 vCPUs (Intel Xeon).", "Together these used 131 vCPU-hours."]}}